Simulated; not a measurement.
{"formula": "BiSc3S6", "space_group": "P2_1/m", "property": "Seebeck coefficient against doping and temperature", "of": {"carriers": "holes"}, "method": {"name": "Boltzmann equation at a constant relaxation time, on HSE06's bands with spin–orbit coupling, as our own script fitted them to its levels and r²SCAN's", "program": "The DFT code and BoltzTraP2 26.3.1", "known_error": "In our only tests with gaps over 1 eV in r²SCAN, on three oxides and TiCoSb, whose gaps reach 2.2 eV, it fell short of all 14 measured coefficients, typically by a third. Our checks add no k-points between the lines that a note describes, so a value can occasionally be off by several times what they show, above all where many bands cross near an edge, as in a supercell."}, "notes": ["Each mass is that of one parabolic band with as many holes and the same conductivity or Seebeck coefficient.", "The values without an axis are for grains of all orientations side by side. In so low a symmetry the axes are the conductivity's principal ones, which are found anew at each doping and temperature.", "While one sign of carrier conducts, the coefficient depends on how the relaxation time changes with energy, and not on its length. The second set of values has scattering in proportion to the density of states, which in doped crystals missed measurements by more, nearly always falling short, and sometimes had the wrong sign.", "The highest power factor is sought among the dopings of 10¹⁷ to 10²¹ per cm³ that give the coefficient the carriers' own sign, and leave the Fermi level within 0.5 eV of the gap.", "Doping only moves the Fermi level in the static crystal's bands, which is crude at 10²¹ per cm³. Phonon drag and polarons are left out, and whether the crystal can be so doped or so heated isn't calculated.", "The remaining notes are on the crystal's structure and ground state.", "Without spin–orbit coupling, the gap in r²SCAN of a compound of Pb, Bi or Po can be far wider than the real one, as it is in PbTe and Bi₂Te₃.", "With spin–orbit coupling a gap in r²SCAN is usually too narrow, so it needn't be nearer the real one than the gap without."], "values": {"net_doping_per_cm3": [1e+18, 1e+19, 1e+20, 1e+21], "seebeck_coefficient_microvolt_per_K": {"300 K": [528, 332, 147, 39], "600 K": [616, 418, 225, 77], "900 K": [672, 474, 280, 115]}, "seebeck_coefficient_with_scattering_by_density_of_states_microvolt_per_K": {"300 K": [480, 284, 108, 0], "600 K": [562, 364, 171, 24], "900 K": [612, 414, 219, 55]}, "seebeck_coefficient_by_axis_microvolt_per_K": {"best conducting": {"300 K": [515, 318, 130, 58], "600 K": [585, 387, 260, 104], "900 K": [708, 510, 314, 139]}, "second": {"300 K": [551, 354, 171, 6], "600 K": [650, 452, 192, 27], "900 K": [631, 433, 237, 66]}, "third": {"300 K": [525, 329, 147, 30], "600 K": [610, 412, 218, 57], "900 K": [660, 462, 267, 99]}}, "conductivity_over_relaxation_time_1e18_per_ohm_m_s": {"300 K": [0.03, 0.3, 2.8, 16], "600 K": [0.024, 0.24, 2.3, 15], "900 K": [0.019, 0.19, 1.8, 14]}, "conductivity_over_relaxation_time_by_axis_1e18_per_ohm_m_s": {"best conducting": {"300 K": [0.045, 0.45, 3.9, 27], "600 K": [0.03, 0.3, 2.8, 26], "900 K": [0.027, 0.27, 2.7, 25]}, "second": {"300 K": [0.028, 0.28, 2.9, 14], "600 K": [0.029, 0.29, 2.7, 12], "900 K": [0.021, 0.21, 1.9, 10]}, "third": {"300 K": [0.017, 0.16, 1.5, 8.0], "600 K": [0.013, 0.13, 1.2, 7.0], "900 K": [0.01, 0.099, 0.94, 6.2]}}, "undoped_seebeck_coefficient_microvolt_per_K": {"900 K": 529}, "undoped_seebeck_coefficient_with_scattering_by_density_of_states_microvolt_per_K": {"900 K": 569}, "undoped_seebeck_coefficient_by_axis_microvolt_per_K": {"best conducting": {"900 K": 238}, "second": {"900 K": 910}, "third": {"900 K": 915}}, "undoped_conductivity_over_relaxation_time_1e18_per_ohm_m_s": {"900 K": 2.7e-05}, "undoped_conductivity_over_relaxation_time_by_axis_1e18_per_ohm_m_s": {"best conducting": {"900 K": 4.6e-05}, "second": {"900 K": 2.4e-05}, "third": {"900 K": 1.2e-05}}, "undoped_carriers_of_each_sign_per_cm3": {"900 K": 1000000000000000.0}, "fermi_level_below_the_valence_band_top_eV": {"300 K": [-0.1, -0.03, 0.04, 0.21], "600 K": [-0.25, -0.13, 0.0, 0.2], "900 K": [-0.43, -0.25, -0.07, 0.17]}, "conductivity_mass_in_electron_masses": {"300 K": [0.94, 0.94, 1.0, 1.7], "600 K": [1.2, 1.2, 1.2, 1.9], "900 K": [1.5, 1.5, 1.5, 2.1]}, "seebeck_mass_in_electron_masses": {"300 K": [1.3, 1.3, 1.3, 1.3], "600 K": [1.3, 1.3, 1.3, 1.3], "900 K": [1.3, 1.3, 1.3, 1.4]}, "highest_power_factor_over_relaxation_time_1e10_W_per_m_K2_s": {"300 K": 6.1, "600 K": 13, "900 K": 20}, "doping_at_that_power_factor_per_cm3": {"300 K": 9e+19, "600 K": 2e+20, "900 K": 5e+20}, "seebeck_coefficient_at_that_power_factor_microvolt_per_K": {"300 K": 159, "600 K": 164, "900 K": 162}, "gap_of_these_bands_eV": 1.97}, "structure": {"cell": {"a": 10.748, "b": 3.813, "c": 10.882, "beta": 109.63}, "sites": [["Bi", "2e", 0.0355, 0.25, 0.1917], ["Sc", "2e", 0.1607, 0.25, 0.5858], ["Sc", "2e", 0.4416, 0.25, 0.337], ["Sc", "2e", 0.6693, 0.25, 0.9953], ["S", "2e", 0.1223, 0.25, 0.97], ["S", "2e", 0.3911, 0.25, 0.5576], ["S", "2e", 0.4801, 0.25, 0.1144], ["S", "2e", 0.7215, 0.25, 0.7715], ["S", "2e", 0.7976, 0.25, 0.247], ["S", "2e", 0.9197, 0.25, 0.5837]], "relaxed_in": "r²SCAN", "starting_structure": "a calculated one from the Alexandria database"}, "ground_state": {"method": "r²SCAN", "program": "dft", "energy_above_hull_meV_per_atom": 47, "magnetic_order": "none"}, "notes_on_the_results": {"notes": ["The bands are r²SCAN's, corrected by a fit to HSE06's own levels at 36 k-points. Near the edges the fit misses a point that is left out of it by about 5 meV, on average.", "The bands have a gap of 1.97 eV, against a gap of 1.56 eV in r²SCAN with spin–orbit coupling.", "Within 0.3 eV of their top, the valence bands have maxima at a point near k = (0.31, 0, −0.08) (2 valleys) and at a point near k = (0.19, 0, −0.03) (2 valleys, 0.16 eV lower). Here k is in the reciprocal axes of the conventional cell. Valleys with a barrier of under 15 meV between them count as one. Where two bands cross, the interpolation can make the crossing look like a valley.", "The sums count the calculated bands' states within 1.2 eV of the band edges, with BoltzTraP2's limit on the Fermi function's argument (fd._FD_XMAX) set to 60. For the second set, our script finds the mean squared velocity at each energy in bins of 0.005 meV, on up to eight randomly shifted k-meshes.", "BoltzTraP2 interpolated the bands from 435 k-points that symmetry leaves distinct, and misses further points near the edges by about 2 meV. The crystal's lattice planes lie up to 10.2 Å apart, so each k-point near a band edge was put on a line of 12 across the zone, at right angles to those planes. As a check, the sums were repeated with lines of half as many, and with a Fourier series that is smoother from one line to the next, each time with other random shifts. That changes the given tables of Seebeck coefficients and conductivities by 2% or less, with a coefficient's size taken as at least 86 μV/K and at most 500.", "The undoped values hang on the gap, and the coefficient above all on the assumption that electrons and holes have the same relaxation time. At 900 K they hold only for a perfect crystal, since a real one's defects can outnumber so few carriers. At 300 and 600 K so few carriers cross the gap that they aren't given."]}, "run_times": {"this_property": ["r²SCAN+SOC single point with band energies, 7 runs (20 atoms, 24 k-points): from 19 s (bands at 6 k-points) to 45 s (bands at 48 k-points) on 16 vCPUs (AMD EPYC), summing to 3.9 min.", "Gaussian-process model of a hybrid's correction to the bands, 3 runs: 1 to 3 s each on 4 vCPUs (AMD EPYC), summing to 6 s.", "HSE06+SOC single point with band energies, 4 runs (20 atoms, 15 k-points, light settings): from 60 s to 89 s (both of those: bands at 9 k-points) on 32 vCPUs (AMD EPYC), summing to 5.1 min.", "r²SCAN+SOC single point with band energies, 4 runs (20 atoms, 24 k-points): from 78 s (bands at 68 k-points) to 2.3 min (bands at 69 k-points) on 16 vCPUs (Intel Xeon), summing to 7.5 min.", "BoltzTraP2, band interpolation and Boltzmann transport, 3 runs (20 atoms, 16 bands): from 13 s to 14 s (both of those: 435 irreducible k-points) on 4 vCPUs (AMD EPYC), summing to 40 s.", "BoltzTraP2, band interpolation and search for valleys (20 atoms, 16 bands, 167 irreducible k-points): 3 s on 4 vCPUs (AMD EPYC).", "Together these used 5.8 vCPU-hours."]}}